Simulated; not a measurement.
{"formula": "MnFeCoSb", "space_group": "F-43m", "property": "relaxed structure and formation energy", "method": {"name": "r²SCAN", "program": "dft", "known_error": "On magnetic metals in our tests, it missed measured formation enthalpies by 0.08 eV per atom and volumes by 2% on average. Its competing phases and elements may have used any of our builds. Put on one zero, their energies agreed within 0.13 meV per atom in nine of ten, but about one magnetic run in fifty ended in another state."}, "notes": ["A learned potential took the relaxation's first steps, and DFT finished it. No distortion of lower symmetry was looked for, except any that an order of spins or orbitals brings, so the crystal may be unstable against one.", "The values with spin–orbit coupling rest on a further run, with no atom moved and the spins started along c. All the others leave it out.", "The hull is built from a list of measured and predicted phases of these elements, in the same method. Most of those were relaxed by a learned potential and then loosely by DFT, which in a few left the potential's cell as it was.", "In our tests the cohesive energies of 22 transition metals missed by 0.4 eV per atom on average, and a compound carries its elements' errors in proportion.", "The states at the Fermi level are averaged over about 0.1 eV.", "Our list of phases has no other structure of this formula, so none was compared.", "r²SCAN puts the magnetic metals Cr, Fe and Co too low in energy beside many of their compounds, so one that has been made can seem unstable, most of all where that element is among its competing phases. In our tests, the formation energies of CoSb, Co₂P, Zr₂Co, HfCo₂, FeGe, FeSi and Cr₃Si lay about 0.1 to 0.2 eV per atom above measured ones, but those of Pt's alloys with Cr or Fe (CrPt₃, FePt, FePt₃ and Fe₃Pt) lay about as far below.", "r²SCAN can give a metal moments that are too large, or that the real one lacks, and can choose the wrong order."], "caution": "Some of these results are doubtful; see the notes after them.", "structure": {"cell": {"a": 5.935}, "sites": [["Mn", "4a", 0, 0, 0], ["Fe", "4c", 0.25, 0.25, 0.25], ["Co", "4d", 0.75, 0.75, 0.75], ["Sb", "4b", 0.5, 0.5, 0.5]], "relaxed_in": "r²SCAN", "before_relaxation": {"source": "a calculated one from the Open Quantum Materials Database", "space_group": "F-43m", "cell": {"a": 5.948}, "sites": [["Mn", "4a", 0, 0, 0], ["Fe", "4c", 0.25, 0.25, 0.25], ["Co", "4d", 0.75, 0.75, 0.75], ["Sb", "4b", 0.5, 0.5, 0.5]]}}, "values": {"formation_energy_eV_per_atom": 0.015, "energy_above_hull_meV_per_atom": 242, "cohesive_energy_eV_per_atom": 3.78, "band_gap_eV": 0.0, "states_at_fermi_level_per_eV_per_atom": 0.47, "unenhanced_sommerfeld_coefficient_mJ_per_K2_per_mol_of_atoms": 1.1, "density_g_per_cm3": 9.26, "volume_Å3_per_atom": 13.07, "magnetic_order": "ferromagnetic", "kind_of_order_is_decided_in_this_method": true, "net_moment_μB_per_formula_unit": 5.04, "formation_energy_with_spin_orbit_eV_per_atom": 0.019, "band_gap_with_spin_orbit_eV": 0.0, "states_at_fermi_level_with_spin_orbit_per_eV_per_atom": 0.47, "dimensions_of_bonding": 3, "is_polar": false, "nearest_neighbours_Å": {"Fe–Sb": 2.57, "Mn–Co": 2.57, "Mn–Fe": 2.57}, "neighbours": {"Mn": "4 Fe at 2.57 Å, 4 Co at 2.57 Å and 6 Sb at 2.97 Å", "Fe": "4 Sb at 2.57 Å, 4 Mn at 2.57 Å and 6 Co at 2.97 Å", "Co": "4 Mn at 2.57 Å, 4 Sb at 2.57 Å and 6 Fe at 2.97 Å", "Sb": "4 Fe at 2.57 Å, 4 Co at 2.57 Å and 6 Mn at 2.97 Å"}, "lowest_mixture_of_other_formulas": [{"formula": "FeCo", "space_group": "Pm-3m", "share_of_atoms": 0.5, "formation_energy_eV_per_atom": -0.219, "structure_is_from": "the Materials Project"}, {"formula": "MnSb", "space_group": "P6_3/mmc", "share_of_atoms": 0.5, "formation_energy_eV_per_atom": -0.235, "structure_is_from": "the Materials Project"}], "energy_above_that_mixture_meV_per_atom": 242}, "notes_on_the_results": {"notes": ["The formation energy is relative to antiferromagnetic δ-Mn (lower in r²SCAN than its usual form), ferromagnetic bcc Fe, ferromagnetic fcc Co (lower in r²SCAN than its usual form) and rhombohedral Sb.", "A non-collinear magnetic order, of which none was calculated, is likely to be lower."]}, "run_times": {"relaxation_and_ground_state": ["The learned potential PET-OMat, first guess at the structure, which DFT may not use (4 atoms): 8 s on 4 vCPUs (AMD EPYC).", "r²SCAN single point, 16 runs (spin-polarised): from 8 s (4 atoms, 6×6×6 k-mesh) to 40 s (8 atoms, 864 k-points) on 4 vCPUs (Intel Xeon), summing to 5.2 min.", "r²SCAN single point, 2 runs (16 atoms, spin-polarised): 13 s (216 k-points, light settings) and 32 s (400 k-points) on 16 vCPUs (AMD EPYC).", "r²SCAN relaxation, 2 runs (4 atoms, 9×9×9 k-mesh, spin-polarised): 14 s (4 steps) and 25 s (6 steps) on 4 vCPUs (Intel Xeon).", "r²SCAN relaxation, 4 runs (spin-polarised): from 12 s (4 atoms, 16×16×16 k-mesh, 4 steps) to 59 s (16 atoms, 200 k-points, 6 steps) on 16 vCPUs, summing to 2.2 min.", "r²SCAN single point, 2 runs (4 atoms, 8×8×8 k-mesh, spin-polarised, light settings): 13 to 58 s each on 4 vCPUs (Intel Xeon).", "r²SCAN single point with band energies, 2 runs (4 atoms, 16×16×16 k-mesh, spin-polarised): 28 s (bands at 145 k-points) and 52 s (bands at 8 k-points) on 4 vCPUs (Intel Xeon).", "r²SCAN single point with density of states (4 atoms, 14×14×14 k-mesh, spin-polarised): 28 s on 4 vCPUs (Intel Xeon).", "r²SCAN+SOC single point with density of states (4 atoms, 14×14×14 k-mesh): 29 s on 16 vCPUs (AMD EPYC).", "Together these used 91 vCPU-minutes."]}}